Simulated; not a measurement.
{"film": "amorphous In–Ga oxide (In:Ga = 1:5)", "defect": "one added H", "series": "Added H atoms in amorphous In–Ga oxide (In:Ga = 1:5), from site to site", "method": "Plane-wave PAW DFT in our DFT code, at the one k-point (¼, ¼, ¼) and at the film's own fixed lattice. r²SCAN found the structures, with the middle of a smooth cutoff at 330 eV in the searches and then at 540 eV. HSE06, DD-PBE0 and HISS are single points at those structures, at 510 eV. DD-PBE0 has 1/ε∞ = 0.298 of exact exchange, by the film's calculated ε∞, and HISS is a double range-separated hybrid. An even number of electrons was relaxed without spin, and then tested for a lower magnetic state in r²SCAN, but in the hybrids only at saddles with a narrow gap. \"HSE06, relaxed\" is no single point, but has each structure converged again in HSE06. At each charge DFT relaxed starting structures about the site, and for a full shell that stayed there a learned potential proposed more. The lowest form at the site was taken, which needn't be the lowest in the cell. Where hops were searched, it then settled, step by step, into any lower minimum that it reaches with its electrons kept, either over less than 0.2 eV or, if that minimum is no hop away, by a way no higher than its lowest hop. Values are for the settled form unless they say otherwise. H was searched throughout one sphere, of radius 3.5 Å about an O, so its forms lie at different places. At +1 it's a hydroxyl. At −1 it was searched as H⁻ on metal, and separately as a hydroxyl beside two electrons that metals trap within 4.2 Å of the H, and a level takes the lower of those in each method unless it says otherwise. That second search mostly began by drawing two metals together as the O between them made way. It had no learned potential, hops or settling, so how fast its form arises is unknown, and charge 0 wasn't started from it. A hop moves an O or H by over 1.5 Å to another site, or changes what an H is bonded to. It keeps any trapped electrons at every minimum and saddle on its way, and in r²SCAN has a barrier back of at least 0.15 eV. Its barrier is r²SCAN's highest saddle over the start, with no zero-point energy or correction for images. Where it has several, those within 0.1 eV of that one were tested too, and some lower ones, as where its prefactor is large. Its rate adds the waiting time over any of them that lengthens the wait by a quarter or more in some method. An untested one may still be the slowest. A rate is along that one way, and counts no time in any minimum but the start. A hop's end may fall further. A single hop may be undone, so these aren't the activation energies of diffusion. Climbing-image nudged elastic bands (NEBs) ran towards the likeliest neighbouring minima. A saddle was sought at each hump, and any that converged was relaxed down both sides, until saddles, or NEBs with no hump, joined the two ends, or a few rounds had run. The lowest hops found are given, with each sort of end in turn. Rates are from harmonic transition-state theory with quantum modes and no thermal expansion, times Skodje and Truhlar's tunnelling factor for a parabolic barrier. A prefactor is one saddle's rate divided by exp(−barrier/kT), so it includes the zero-point energy, which the barrier leaves out. Every method's rate has r²SCAN's prefactor, in which any other mode within 15 cm⁻¹ of zero counts as 15. The modes are the whole cell's, at the lower cutoff. Structures and charges are r²SCAN's. In, Ga and Zn count as bonded to O within 2.65, 2.35 and 2.5 Å, and to H within 2.45, 2.2 and 2.25. A bond to O is broken or made if it passes that by 0.15 Å on both sides. Coordinates are in Å from the O, the vacant site, the H or the middle of two H.", "film's_making": "The film is modelled by 8 cubic, periodic and stoichiometric cells of 180 atoms, with no surface and no hydrogen of their own. A learned potential cooled each from a melt, at 10 K/ps from 1,900 to 700 K, at no pressure. r²SCAN relaxed the cells to zero pressure, though a cube keeps a shear stress of about 1 GPa, and aged them: it put a vacancy (neutral, and +2) or a proton at each O, or a hydride beside each metal atom, relaxed, undid that and relaxed again, and kept any form that was over 0.04 eV lower with no O–O or metal–metal bond. A wider search can still find lower ones. A sputtered or ALD film isn't made so, and its structure may differ.", "known_errors": "At 34 sites r²SCAN's search was repeated with twice the effort and another seed. Of their 50 lowest barriers, 37 stayed within 0.05 eV. The rest moved by a median of 24%, and three several-fold, mostly as the defect began in another form. At the full cutoff and with opposite finite differences, 12 hops' r²SCAN prefactors moved by 0.08 of a decade (root mean square; 20%), but the harmonic approximation itself wasn't tested. Converged again in cells eight times as large, in r²SCAN at the lower cutoff, 61 barriers moved by 0.10 eV (root mean square; 12% of their mean), and most where the defect rearranges the film widely. Nine more had saddles whose filled level lay over r²SCAN's conduction edge or within 0.3 eV of it, and at least four of those ionised. Even with their electrons kept at the defect, the nine fell by 25% on average (17% in HSE06 at those structures), and two by over 75%. At the same structures, 31 r²SCAN barriers differed in VASP by 0.05 eV (root mean square; 6%). Against the RPA at the same structures, 36 barriers of defects with H were on average 12% lower in r²SCAN, and 7 to 8% in HSE06 and DD-PBE0, while HISS's scattered by 12%. For 24 of bare vacancies, the root mean square difference was 5% in HSE06 and DD-PBE0, 10% in r²SCAN and 14% in HISS. ", "lab_check": "We found no measurement of single hops in a film, or of H⁻'s, so only H⁺'s long-range diffusion was tested. For H⁺ in crystalline In₂O₃, HSE06's diffusivity at 450 °C was 6 times the measured one, within our bar of 30 times, but its activation energy was 44% (0.21 eV) too high, which misses our bar of 25%. In amorphous InGaZnO₄, HSE06's diffusivity (a geometric mean of eight cells) was off from four measured ones by a factor of 12 (from the logarithms' root mean square), within the bar of 30, being about 12 times too low at 100 °C and 19 times too high at 400. Its activation energy was 54% (0.44 eV) over the slope through those four, which misses the bar of 25%, and the other methods' were 46 to 68% over. The search was widened after the first comparison, in which HSE06 had a factor of 14 and 61%. The four are from one study, by way of a later paper's figure, of films rich in H whose ratio we took to be 1:1:1, and don't lie on one line: deuterium's slope up to 200 °C is 0.89 eV, and H's from 300 °C is 1.29. In crystalline ZnO, where we set no bar as measured slopes disagree, HSE06's diffusivity at 300 °C was about 85 times two measured ones, which traps may lower. Models of films' anneals and transistors' drift that were built on like calculations have missed their tests against measurements.", "cell": {"atoms": "In12 Ga60 O108", "side_Å": 12.98, "film's_density_g/cm³": 5.5}, "site": "cell 8, site 111, an O that was chosen at random, apart from its cell's others", "charges": [{"charge": "+1", "start": {"hydrogen_is": "a hydroxyl", "hydrogen": [{"nearest_O_Å": 0.969, "next_O_Å": 2.34, "between_those_O_Å": 2.93, "nearest_O's_metals": "Ga at 1.87 Å (4 O), Ga at 1.99 Å (5 O)", "Bader_charge_e": 0.62}]}, "search": "16 relaxations at neighbouring places, 35 NEBs and 37 saddles, after pooling with another search in this cell", "hops": [{"hop": "the proton moves to another O", "saddles_on_the_way": 1, "H_moves_Å": [1.12], "film's_change": {"furthest_move": "O by 0.78 Å", "move_over_0.5_Å": "2 O and 1 Ga", "bonds_broken": "2 Ga–O", "bonds_made": "1 In–O and 1 Ga–O"}, "saddle": {"its_unstable_mode_moves_most": "H", "hydrogen": [{"nearest_O_Å": 1.166, "next_O_Å": 1.33, "between_those_O_Å": 2.45, "nearest_O's_metals": "Ga at 1.88 Å (4 O), Ga at 2.22 Å (5 O), In at 2.27 Å (6 O)", "Bader_charge_e": 0.63}], "atoms_within_3.5_Å_of_the_moving_H_xyz": "H 0.00 0.00 0.00; O 0.17 -1.08 0.39; O -0.48 1.24 -0.03; Ga 0.81 0.14 2.13; Ga -2.29 0.98 -0.11; O 2.31 0.32 0.96; Ga 1.67 -2.10 -0.09; In -1.60 -2.31 -0.33; O -0.99 0.03 2.77; O -2.85 -0.69 0.47; Ga -0.09 3.06 -0.58; O 1.69 2.55 -0.92; O 1.06 1.97 2.29; O 1.23 -2.50 -1.84; O -2.59 1.02 -1.91; Ga 2.48 2.24 0.79", "imaginary_wavenumber_cm⁻¹": 834}, "end": {"hydrogen_is": "a hydroxyl", "hydrogen": [{"nearest_O_Å": 0.987, "next_O_Å": 1.93, "between_those_O_Å": 2.71, "nearest_O's_metals": "Ga at 1.88 Å (4 O), In at 2.25 Å (6 O)", "Bader_charge_e": 0.63}]}, "end_over_the_start_eV": {"r²SCAN": 0.38, "HSE06": 0.38, "DD-PBE0": 0.39, "HISS": 0.39, "HSE06, relaxed": 0.38}, "barrier_eV": {"r²SCAN": 0.61, "HSE06": 0.64, "DD-PBE0": 0.69, "HISS": 0.77, "HSE06, relaxed": 0.65}, "barrier's_range_across_methods": {"eV": 0.16, "percent_of_their_mean": 24}, "zero-point_change_eV": -0.14, "rates": {"100 °C": {"prefactor_THz": 250.0, "log10_of_the_rate_per_second": {"r²SCAN": 6.2, "HSE06": 5.7, "DD-PBE0": 5.1, "HISS": 4.0, "HSE06, relaxed": 5.7}, "range_in_decades": 2.2, "H's_rate_over_D's": 4.3}, "250 °C": {"prefactor_THz": 67.0, "log10_of_the_rate_per_second": {"r²SCAN": 8.0, "HSE06": 7.6, "DD-PBE0": 7.2, "HISS": 6.4, "HSE06, relaxed": 7.6}, "range_in_decades": 1.6, "H's_rate_over_D's": 2.9}, "400 °C": {"prefactor_THz": 34.0, "log10_of_the_rate_per_second": {"r²SCAN": 9.0, "HSE06": 8.7, "DD-PBE0": 8.4, "HISS": 7.8, "HSE06, relaxed": 8.7}, "range_in_decades": 1.2, "H's_rate_over_D's": 2.3}}}, {"hop": "the proton moves to another O", "saddles_on_the_way": 1, "H_moves_Å": [1.64], "film's_change": {"furthest_move": "Ga by 0.47 Å", "bonds_made": "1 Ga–O"}, "saddle": {"its_unstable_mode_moves_most": "H", "hydrogen": [{"nearest_O_Å": 1.234, "next_O_Å": 1.27, "between_those_O_Å": 2.46, "nearest_O's_metals": "Ga at 1.99 Å (5 O), Ga at 2.01 Å (5 O), Ga at 2.16 Å (5 O)", "Bader_charge_e": 0.62}], "atoms_within_3.5_Å_of_the_moving_H_xyz": "H 0.00 0.00 0.00; O 1.09 -0.35 0.47; O -1.13 0.57 -0.07; Ga -0.09 -0.78 2.04; Ga 1.61 1.54 0.78; O 0.91 1.97 -0.96; O -0.58 -2.29 0.83; O 0.32 1.10 2.30; Ga -0.88 2.41 -0.59; Ga -2.94 0.16 -0.07; Ga 0.88 -3.03 0.05; Ga 1.67 1.29 -2.52; Ga 3.20 -0.76 0.28; O -1.84 -0.76 2.82; O 1.71 -0.62 -2.95", "imaginary_wavenumber_cm⁻¹": 1217}, "end": {"hydrogen_is": "a hydroxyl", "hydrogen": [{"nearest_O_Å": 0.971, "next_O_Å": 2.27, "between_those_O_Å": 2.68, "nearest_O's_metals": "Ga at 2.03 Å (5 O), Ga at 2.08 Å (6 O), Ga at 2.08 Å (5 O)", "Bader_charge_e": 0.6}]}, "end_over_the_start_eV": {"r²SCAN": 0.21, "HSE06": 0.2, "DD-PBE0": 0.19, "HISS": 0.18}, "barrier's_range_across_methods": {"eV": 0.16, "percent_of_their_mean": 21}, "zero-point_change_eV": -0.13, "rates": {"100 °C": {"prefactor_THz": 460.0, "log10_of_the_rate_per_second": {"r²SCAN": 5.1, "HSE06": 4.5, "DD-PBE0": 4.0, "HISS": 2.9, "HSE06, relaxed": 4.4}, "range_in_decades": 2.2, "H's_rate_over_D's": 6.8}, "250 °C": {"prefactor_THz": 84.0, "log10_of_the_rate_per_second": {"r²SCAN": 7.1, "HSE06": 6.7, "DD-PBE0": 6.3, "HISS": 5.6, "HSE06, relaxed": 6.6}, "range_in_decades": 1.5, "H's_rate_over_D's": 3.5}, "400 °C": {"prefactor_THz": 38.0, "log10_of_the_rate_per_second": {"r²SCAN": 8.3, "HSE06": 7.9, "DD-PBE0": 7.6, "HISS": 7.1, "HSE06, relaxed": 7.9}, "range_in_decades": 1.2, "H's_rate_over_D's": 2.6}}, "notes": ["At the end, relaxing in HSE06 led to another structure, with a move of 0.9 Å, so that has no value."]}, {"hop": "the proton moves to another O", "saddles_on_the_way": 3, "H_moves_Å": [1.89], "film's_change": {"furthest_move": "Ga by 0.87 Å", "move_over_0.5_Å": "1 Ga and 3 O", "bonds_broken": "1 In–O and 1 Ga–O", "bonds_made": "5 Ga–O"}, "saddle": {"its_unstable_mode_moves_most": "H", "hydrogen": [{"nearest_O_Å": 1.233, "next_O_Å": 1.26, "between_those_O_Å": 2.47, "Bader_charge_e": 0.63}], "imaginary_wavenumber_cm⁻¹": 1075}, "end": {"hydrogen_is": "a hydroxyl", "hydrogen": [{"nearest_O_Å": 0.97, "next_O_Å": 2.43, "between_those_O_Å": 3.23, "nearest_O's_metals": "Ga at 2.04 Å (5 O), Ga at 2.07 Å (5 O), Ga at 2.20 Å (5 O)", "Bader_charge_e": 0.6}]}, "end_over_the_start_eV": {"r²SCAN": 0.14, "HSE06": 0.14, "DD-PBE0": 0.15, "HISS": 0.22, "HSE06, relaxed": 0.13}, "barrier_eV": {"r²SCAN": 0.81, "HSE06": 0.79, "DD-PBE0": 0.83, "HISS": 0.95, "HSE06, relaxed": 0.78}, "barrier's_range_across_methods": {"eV": 0.17, "percent_of_their_mean": 20}, "zero-point_change_eV": -0.13, "rates": {"100 °C": {"prefactor_THz": 550.0, "log10_of_the_rate_per_second": {"r²SCAN": 3.8, "HSE06": 4.1, "DD-PBE0": 3.5, "HISS": 1.9, "HSE06, relaxed": 4.2}, "range_in_decades": 2.3, "H's_rate_over_D's": 5.7}, "250 °C": {"prefactor_THz": 120.0, "log10_of_the_rate_per_second": {"r²SCAN": 6.3, "HSE06": 6.5, "DD-PBE0": 6.1, "HISS": 4.9, "HSE06, relaxed": 6.5}, "range_in_decades": 1.6, "H's_rate_over_D's": 3.3}, "400 °C": {"prefactor_THz": 56.0, "log10_of_the_rate_per_second": {"r²SCAN": 7.7, "HSE06": 7.8, "DD-PBE0": 7.5, "HISS": 6.6, "HSE06, relaxed": 7.9}, "range_in_decades": 1.3, "H's_rate_over_D's": 2.5}}}, {"hop": "the proton moves to another O", "saddles_on_the_way": 1, "H_moves_Å": [1.52], "film's_change": {"furthest_move": "Ga by 0.34 Å"}, "saddle": {"its_unstable_mode_moves_most": "H", "hydrogen": [{"nearest_O_Å": 1.18, "next_O_Å": 1.28, "between_those_O_Å": 2.31, "nearest_O's_metals": "Ga at 1.93 Å (4 O), Ga at 2.00 Å (5 O), Ga at 2.10 Å (5 O)", "Bader_charge_e": 0.63}], "imaginary_wavenumber_cm⁻¹": 1026}, "end": {"hydrogen_is": "a hydroxyl", "hydrogen": [{"nearest_O_Å": 0.988, "next_O_Å": 1.93, "between_those_O_Å": 2.61, "nearest_O's_metals": "Ga at 1.97 Å (4 O), Ga at 2.06 Å (5 O), Ga at 2.23 Å (5 O)", "Bader_charge_e": 0.63}]}, "end_over_the_start_eV": {"r²SCAN": 0.77, "HSE06": 0.78, "DD-PBE0": 0.8, "HISS": 0.85, "HSE06, relaxed": 0.78}, "barrier_eV": {"r²SCAN": 0.96, "HSE06": 0.97, "DD-PBE0": 1.0, "HISS": 1.06, "HSE06, relaxed": 0.97}, "barrier's_range_across_methods": {"eV": 0.1, "percent_of_their_mean": 10}, "zero-point_change_eV": -0.12, "rates": {"100 °C": {"prefactor_THz": 610.0, "log10_of_the_rate_per_second": {"r²SCAN": 1.7, "HSE06": 1.6, "DD-PBE0": 1.2, "HISS": 0.4, "HSE06, relaxed": 1.6}, "range_in_decades": 1.3, "H's_rate_over_D's": 4.1}, "250 °C": {"prefactor_THz": 190.0, "log10_of_the_rate_per_second": {"r²SCAN": 5.0, "HSE06": 4.9, "DD-PBE0": 4.6, "HISS": 4.0, "HSE06, relaxed": 4.9}, "range_in_decades": 0.9, "H's_rate_over_D's": 2.9}, "400 °C": {"prefactor_THz": 100.0, "log10_of_the_rate_per_second": {"r²SCAN": 6.8, "HSE06": 6.7, "DD-PBE0": 6.5, "HISS": 6.0, "HSE06, relaxed": 6.7}, "range_in_decades": 0.7, "H's_rate_over_D's": 2.4}}}]}, {"charge": "−1", "start": {"hydrogen_is": "H on metal", "hydrogen": [{"nearest_O_Å": 2.427, "Bader_charge_e": -0.49}]}, "search": "22 relaxations at neighbouring places, 19 NEBs and 25 saddles", "ionising": "It can give electrons to the conduction band, as it becomes a hydroxyl. In r²SCAN the lowest such way found has its top 2.02 eV over the start. That is only an upper bound, and has no rate, since the band lies well over its true edge at this k-point.", "hops": [{"hop": "H moves among the metals", "saddles_on_the_way": 1, "H_moves_Å": [4.3], "film's_change": {"furthest_move": "O by 0.48 Å"}, "saddle": {"its_unstable_mode_moves_most": "H", "hydrogen": [{"nearest_O_Å": 1.945, "its_metals": "Ga at 1.50 Å (3 O)", "Bader_charge_e": -0.29}], "atoms_within_3.5_Å_of_the_moving_H_xyz": "H 0.00 0.00 0.00; Ga -0.40 -1.42 0.29; O 0.10 1.86 -0.55; Ga 1.80 1.45 -0.91; O 2.48 -0.28 -0.37; Ga -0.24 2.50 1.07; O -0.65 1.10 2.43; O 0.92 -2.67 0.06; O -1.88 -1.98 -0.77; O -1.39 -1.72 1.82; O -2.96 0.63 0.38; Ga 1.12 0.67 2.94; Ga 2.52 -2.24 -0.83; O 1.91 1.04 -2.73", "imaginary_wavenumber_cm⁻¹": 90}, "end": {"hydrogen_is": "H on metal", "hydrogen": [{"nearest_O_Å": 2.57, "its_metals": "Ga at 1.57 Å (4 O)", "Bader_charge_e": -0.42}]}, "end_over_the_start_eV": {"r²SCAN": -0.37, "HSE06": -0.37, "DD-PBE0": -0.37, "HISS": -0.37, "HSE06, relaxed": -0.37}, "barrier_eV": {"r²SCAN": 0.92, "HSE06": 0.99, "DD-PBE0": 1.02, "HISS": 1.08, "HSE06, relaxed": 1.0}, "barrier's_range_across_methods": {"eV": 0.16, "percent_of_their_mean": 16}, "zero-point_change_eV": -0.07, "rates": {"100 °C": {"prefactor_THz": 53.0, "log10_of_the_rate_per_second": {"r²SCAN": 1.3, "HSE06": 0.3, "DD-PBE0": -0.1, "HISS": -0.8, "HSE06, relaxed": 0.3}, "range_in_decades": 2.2, "H's_rate_over_D's": 1.2}, "250 °C": {"prefactor_THz": 42.0, "log10_of_the_rate_per_second": {"r²SCAN": 4.8, "HSE06": 4.1, "DD-PBE0": 3.8, "HISS": 3.2, "HSE06, relaxed": 4.0}, "range_in_decades": 1.5, "H's_rate_over_D's": 1.1}, "400 °C": {"prefactor_THz": 39.0, "log10_of_the_rate_per_second": {"r²SCAN": 6.7, "HSE06": 6.2, "DD-PBE0": 6.0, "HISS": 5.5, "HSE06, relaxed": 6.1}, "range_in_decades": 1.2, "H's_rate_over_D's": 1.1}}}, {"hop": "from H on metal to a hydroxyl", "saddles_on_the_way": 1, "H_moves_Å": [1.35], "film's_change": {"furthest_move": "O by 1.22 Å", "move_over_0.5_Å": "7 O and 2 Ga", "bonds_broken": "1 In–O and 5 Ga–O", "bonds_made": "2 In–O and 3 Ga–O"}, "saddle": {"its_unstable_mode_moves_most": "H", "hydrogen": [{"nearest_O_Å": 1.328, "next_O_Å": 2.41, "between_those_O_Å": 2.79, "nearest_O's_metals": "Ga at 1.87 Å (4 O), Ga at 2.07 Å (5 O), Ga at 2.29 Å (5 O)", "its_metals": "Ga at 1.82 Å (3 O), Ga at 2.03 Å (4 O)", "Bader_charge_e": 0.03}], "imaginary_wavenumber_cm⁻¹": 1218}, "end": {"hydrogen_is": "a hydroxyl", "hydrogen": [{"nearest_O_Å": 0.987, "next_O_Å": 2.13, "between_those_O_Å": 2.75, "nearest_O's_metals": "Ga at 1.91 Å (4 O), Ga at 2.11 Å (5 O), Ga at 2.34 Å (5 O)", "Bader_charge_e": 0.53}], "trapped_electrons": {"of_the_highest_filled_level": "Ga with 3 O has 17% (and gains 0.61 e), Ga with 3 O has 15% (and gains 0.58 e)", "closest_of_those_metals": "Ga–Ga at 2.41 Å, against 3.57 in the perfect film"}}, "end_over_the_start_eV": {"r²SCAN": 0.49, "HSE06": 0.29, "DD-PBE0": 0.24, "HISS": 0.09, "HSE06, relaxed": 0.28}, "barrier's_range_across_methods": {"eV": 0.4, "percent_of_their_mean": 23}, "zero-point_change_eV": -0.15, "rates": {"100 °C": {"prefactor_THz": 11000.0, "log10_of_the_rate_per_second": {"r²SCAN": -5.1, "HSE06": -6.2, "DD-PBE0": -7.5, "HISS": -10.4, "HSE06, relaxed": -6.3}, "range_in_decades": 5.4, "H's_rate_over_D's": 4.3}, "250 °C": {"prefactor_THz": 2700.0, "log10_of_the_rate_per_second": {"r²SCAN": 0.4, "HSE06": -0.5, "DD-PBE0": -1.4, "HISS": -3.4, "HSE06, relaxed": -0.5}, "range_in_decades": 3.8, "H's_rate_over_D's": 2.4}, "400 °C": {"prefactor_THz": 1500.0, "log10_of_the_rate_per_second": {"r²SCAN": 3.5, "HSE06": 2.8, "DD-PBE0": 2.1, "HISS": 0.5, "HSE06, relaxed": 2.8}, "range_in_decades": 3.0, "H's_rate_over_D's": 1.9}}, "notes": ["Its prefactor is unusually large, as the modes are much softer at the saddle. The harmonic rate may be too high."]}]}], "note_on_the_runs": "A run of rough relaxations has up to four, with the time of all and the steps of the longest.", "run_times": ["rough r²SCAN relaxations of a search, in our DFT code (181 atoms): 272 s on 8 vCPUs (AMD EPYC).", "rough r²SCAN relaxations of a search, in our DFT code, 9 runs (181 atoms): 255 to 961 s each on 4 vCPUs (AMD EPYC, Intel Xeon).", "rough r²SCAN bands, with their saddles and descents, in our DFT code, 42 runs (181 atoms): 283 to 2,869 s each on 8 vCPUs (AMD EPYC, Intel Xeon).", "rough r²SCAN bands, with their saddles and descents, in our DFT code, 12 runs (181 atoms): 501 to 3,267 s each on 4 vCPUs (AMD EPYC, Intel Xeon).", "a rough r²SCAN saddle and its descents, in our DFT code (181 atoms): 470 s on 4 vCPUs (AMD EPYC).", "r²SCAN saddle search and single point, in our DFT code, 7 runs (181 atoms): 231 to 508 s each on 8 vCPUs (AMD EPYC, AMD EPYC 9755, Intel Xeon).", "single points in HSE06, DD-PBE0, HISS, with the search for lower states, in our DFT code, 12 runs (181 atoms): 39 to 58 s each on one H100.", "HSE06 saddle search and single point, in our DFT code, 6 runs (181 atoms): 29 to 39 s each on one H100.", "r²SCAN relaxation and single point, in our DFT code, 6 runs (181 atoms): 207 to 2,425 s each on 8 vCPUs (AMD EPYC, AMD EPYC 9755, Intel Xeon).", "HSE06 relaxation and single point, in our DFT code, 6 runs (181 atoms): 24 to 32 s each on one H100.", "the whole cell's rough r²SCAN force constants, by finite differences, in our DFT code, 8 runs (181 atoms): 194 to 249 s each on one H100."]}